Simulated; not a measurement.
{"formula": "CaInGa4", "space_group": "P6/mmm", "property": "plasma frequency and Fermi velocity", "method": {"name": "r²SCAN", "program": "The DFT code and BoltzTraP2 26.3.1", "known_error": "In our tests on 28 metals, its plasma frequencies missed the measured ones by 13% in the median and were mostly too high, most of all in the magnets Fe and FeSn, at 1.7 and 2.6 times the measured."}, "notes": ["BoltzTraP2 interpolated the bands from 5078 irreducible k-points. The sums over the Fermi surface are at 300 K, without spin–orbit coupling. The plasma frequency is Drude's, unscreened. All electrons are taken to have one mean free path λ, which isn't calculated. Correlations that make electrons heavier are left out."], "values": {"plasma_frequency_eV": 6.74, "rms_fermi_velocity_1e5_m_per_s": 9.93, "resistivity_times_mean_free_path_1e-16_ohm_m2": 11.6, "lowest_plasma_frequency_eV": 4.97, "highest_plasma_frequency_eV": 7.46, "resistivity_times_mean_free_path_along_best_axis_1e-16_ohm_m2": 9.7, "resistivity_times_mean_free_path_along_worst_axis_1e-16_ohm_m2": 19.1}, "structure": {"cell": {"a": 4.636, "c": 6.628}, "sites": [["Ca", "1a", 0, 0, 0], ["In", "1b", 0, 0, 0.5], ["Ga", "4h", "1/3", "2/3", 0.2777]], "relaxed_in": "r²SCAN", "starting_structure": "a calculated one from the Alexandria database"}, "ground_state": {"method": "r²SCAN", "program": "dft", "energy_above_hull_meV_per_atom": 116, "magnetic_order": "none"}, "notes_on_the_results": {"notes": ["The plasma frequency is 7.46 eV in the ab plane and 4.97 along c, with a root mean square of 6.74. On their own k-mesh, these sums have 0.36 states per eV and atom at the Fermi level.", "The resistivity times λ is 9.70 × 10⁻¹⁶ Ω m² in the ab plane and 19.1 along c, with a harmonic mean of 11.6.", "The remaining notes are on the crystal's structure and ground state.", "The crystal's relaxation began in space group Cmmm with 6 atoms in the primitive cell, and ended within 0.03 Å of the higher symmetry of space group P6/mmm."]}, "run_times": {"this_property": ["r²SCAN single point with band energies (6 atoms, 400 k-points, bands at 111 k-points): 17 s on 4 vCPUs (Intel Xeon).", "r²SCAN single point with band energies, 9 runs (6 atoms, 400 k-points): from 9 s (bands at 320 k-points) to 51 s (bands at 2,539 k-points) on 16 vCPUs (Intel Xeon), summing to 3.8 min.", "BoltzTraP2, band interpolation and Boltzmann transport, 4 runs (6 atoms, 6 bands): from 11 s (111 irreducible k-points) to 21 s (1,918 irreducible k-points) on 4 vCPUs (AMD EPYC), summing to 57 s.", "BoltzTraP2, band interpolation and Boltzmann transport (6 atoms, 6 bands, 5,078 irreducible k-points): 77 s on 32 vCPUs (AMD EPYC).", "Together these used 1.8 vCPU-hours."]}}